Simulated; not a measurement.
{"formula": "Hf3Pd4In2", "space_group": "P-3m1", "property": "relaxed structure and formation energy", "method": {"name": "r²SCAN", "program": "dft", "known_error": "On alloys and other crystals with few anions or none in our tests, it missed measured formation enthalpies by 0.05 eV per atom and volumes by 1.5% on average. Its competing phases and elements may have used any of our builds. Put on one zero, their energies agreed within 0.13 meV per atom in nine of ten, but about one magnetic run in fifty ended in another state."}, "notes": ["A learned potential took the relaxation's first steps, and DFT finished it. No distortion of lower symmetry was looked for, except any that an order of spins or orbitals brings, so the crystal may be unstable against one.", "The values with spin–orbit coupling rest on a further run, with no atom moved. All the others leave it out.", "The hull is built from a list of measured and predicted phases of these elements, in the same method. Most of those were relaxed by a learned potential and then loosely by DFT, which in a few left the potential's cell as it was.", "In our tests the cohesive energies of 22 transition metals missed by 0.4 eV per atom on average, and a compound carries its elements' errors in proportion.", "The states at the Fermi level are averaged over about 0.1 eV.", "A label such as Hf1 counts that element's sites, in the structure's order.", "The formation energy is relative to hcp Hf, fcc Pd (ferromagnetic in r²SCAN, unlike the real metal; the moments lower that metal by about 10 meV per Pd atom) and tetragonal In.", "Our list of phases has no other structure of this formula, so none was compared."], "structure": {"cell": {"a": 4.637, "c": 8.714}, "sites": [["Hf", "1a", 0, 0, 0], ["Hf", "2d", "1/3", "2/3", 0.4163], ["Pd", "2c", 0, 0, 0.3395], ["Pd", "2d", "1/3", "2/3", 0.0875], ["In", "2d", "1/3", "2/3", 0.7736]], "relaxed_in": "r²SCAN", "before_relaxation": {"source": "a calculated one from the Alexandria database", "space_group": "P-3m1", "cell": {"a": 4.668, "c": 8.77}, "sites": [["Hf", "1a", 0, 0, 0], ["Hf", "2d", "1/3", "2/3", 0.416], ["Pd", "2c", 0, 0, 0.3397], ["Pd", "2d", "1/3", "2/3", 0.0866], ["In", "2d", "1/3", "2/3", 0.773]]}}, "values": {"formation_energy_eV_per_atom": -0.624, "energy_above_hull_meV_per_atom": 82, "cohesive_energy_eV_per_atom": 5.1, "band_gap_eV": 0.0, "states_at_fermi_level_per_eV_per_atom": 0.41, "unenhanced_sommerfeld_coefficient_mJ_per_K2_per_mol_of_atoms": 0.97, "density_g_per_cm3": 12.19, "volume_Å3_per_atom": 18.03, "magnetic_order": "none", "formation_energy_with_spin_orbit_eV_per_atom": -0.623, "band_gap_with_spin_orbit_eV": 0.0, "states_at_fermi_level_with_spin_orbit_per_eV_per_atom": 0.41, "dimensions_of_bonding": 3, "is_polar": false, "nearest_neighbours_Å": {"Pd–In": 2.74, "Hf–Pd": 2.76}, "neighbours": {"Hf1": "8 Pd (6 at 2.78 and 2 at 2.96 Å) and 6 In at 3.33 Å", "Hf2": "7 Pd (3 at 2.76, 1 at 2.87 and 3 at 3.42 Å), 3 Hf at 3.05 Å and 4 In (1 at 3.11 and 3 at 3.15 Å)", "Pd1": "7 Hf (3 at 2.76, 1 at 2.96 and 3 at 3.42 Å), 1 Pd at 2.80 Å and 3 In at 2.85 Å", "Pd2": "4 In (1 at 2.74 and 3 at 2.94 Å), 4 Hf (3 at 2.78 and 1 at 2.87 Å) and 3 Pd at 3.08 Å", "In": "7 Pd (1 at 2.74, 3 at 2.85 and 3 at 2.94 Å) and 7 Hf (1 at 3.11, 3 at 3.15 and 3 at 3.33 Å)"}, "lowest_mixture_of_other_formulas": [{"formula": "Hf2Pd2In", "space_group": "P4_2/mnm", "share_of_atoms": 0.556, "formation_energy_eV_per_atom": -0.685, "structure_is_from": "the Materials Project"}, {"formula": "Pd2HfIn", "space_group": "Fm-3m", "share_of_atoms": 0.444, "formation_energy_eV_per_atom": -0.733, "structure_is_from": "the Materials Project"}], "energy_above_that_mixture_meV_per_atom": 82}, "notes_on_the_results": {"notes": ["No lower state came from starting with parallel or opposed spins."]}, "run_times": {"relaxation_and_ground_state": ["The learned potential PET-MAD, first guess at the structure, which DFT may not use (9 atoms): 18 s on 4 vCPUs (AMD EPYC).", "r²SCAN single point, 8 runs (9 atoms): from 14 s (75 k-points, spin-polarised) to 51 s (243 k-points, spin-polarised, light settings) on 4 vCPUs (Intel Xeon), summing to 4.1 min.", "r²SCAN single point, 4 runs (18 atoms, 128 k-points, spin-polarised, light settings): 8 to 40 s each on 16 vCPUs, summing to 79 s.", "r²SCAN relaxation (9 atoms, 288 k-points, 5 steps): 15 s on 16 vCPUs (Intel Xeon).", "r²SCAN single point with band energies (9 atoms, 375 k-points, bands at 161 k-points): 14 s on 16 vCPUs (Intel Xeon).", "r²SCAN single point with density of states (9 atoms, 196 k-points, 1,568-point k-mesh for the density of states): 7 s on 16 vCPUs (AMD EPYC).", "r²SCAN+SOC single point with density of states (9 atoms, 196 k-points, 1,568-point k-mesh for the density of states): 39 s on 16 vCPUs (Intel Xeon).", "Together these used 59 vCPU-minutes."]}}